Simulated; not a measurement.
{"formula": "Mn3Ga2Cr12Se24", "space_group": "I-4m2", "property": "relaxed structure and formation energy", "method": {"name": "r²SCAN", "program": "dft", "known_error": "On compounds other than oxides and halides in our tests, it missed measured formation enthalpies by 0.06 eV per atom and volumes by 1.6% on average. Its competing phases and elements may have used any of our builds. Put on one zero, their energies agreed within 0.13 meV per atom in nine of ten, but about one magnetic run in fifty ended in another state."}, "notes": ["A learned potential took the relaxation's first steps, and DFT finished it. No distortion of lower symmetry was looked for, except any that an order of spins or orbitals brings, so the crystal may be unstable against one.", "The hull is built from a list of measured and predicted phases of these elements, in the same method. Most of those were relaxed by a learned potential and then loosely by DFT, which in a few left the potential's cell as it was.", "In our tests the cohesive energies of 22 transition metals missed by 0.4 eV per atom on average, and a compound carries its elements' errors in proportion.", "A label such as Mn1 counts that element's sites, in the structure's order.", "Our list of phases has no other structure of this formula, so none was compared.", "r²SCAN can choose the wrong magnetic order, or give one to a crystal that really has none."], "caution": "Some of these results are doubtful; see the notes after them.", "structure": {"cell": {"a": 7.489, "c": 31.746}, "sites": [["Mn", "2a", 0, 0, 0], ["Mn", "4f", 0, 0.5, 0.0835], ["Ga", "4e", 0, 0, 0.3305], ["Cr", "8i", 0.2362, 0, 0.7923], ["Cr", "8i", 0.2476, 0, 0.128], ["Cr", "8i", 0.2489, 0, 0.4576], ["Se", "8i", 0.2279, 0, 0.8713], ["Se", "8i", 0.2302, 0, 0.5377], ["Se", "8i", 0.2325, 0, 0.2062], ["Se", "8i", 0.2655, 0, 0.3764], ["Se", "8i", 0.2698, 0, 0.7116], ["Se", "8i", 0.2716, 0, 0.0466]], "relaxed_in": "r²SCAN", "before_relaxation": {"source": "a guess, made by putting other elements into another crystal's structure, and relaxing or resizing it with learned potentials", "space_group": "I-4m2", "cell": {"a": 7.505, "c": 31.801}, "sites": [["Mn", "2a", 0, 0, 0], ["Mn", "4f", 0, 0.5, 0.0836], ["Ga", "4e", 0, 0, 0.3308], ["Cr", "8i", 0.2361, 0, 0.7923], ["Cr", "8i", 0.2478, 0, 0.1278], ["Cr", "8i", 0.2488, 0, 0.4576], ["Se", "8i", 0.2276, 0, 0.8714], ["Se", "8i", 0.2301, 0, 0.5378], ["Se", "8i", 0.2329, 0, 0.2061], ["Se", "8i", 0.2655, 0, 0.3765], ["Se", "8i", 0.2689, 0, 0.7116], ["Se", "8i", 0.2719, 0, 0.0464]]}}, "values": {"formation_energy_eV_per_atom": -0.858, "energy_above_hull_meV_per_atom": 1, "cohesive_energy_eV_per_atom": 3.73, "band_gap_eV": 0.53, "density_g_per_cm3": 5.27, "volume_Å3_per_atom": 21.72, "magnetic_order": "ferromagnetic", "kind_of_order_is_decided_in_this_method": false, "net_moment_μB_per_formula_unit": 51.0, "dimensions_of_bonding": 3, "is_polar": false, "nearest_neighbours_Å": {"Ga–Se": 2.42, "Cr–Se": 2.48, "Mn–Se": 2.49}, "neighbours": {"Mn1 and Mn2": "4 Se at 2.49 to 2.52 Å [MnSe₄ tetrahedron]", "Ga": "4 Se (2 at 2.42 and 2 at 2.47 Å) [GaSe₄ tetrahedron]", "Cr1, Cr2 and Cr3": "6 Se at 2.48 to 2.62 Å [CrSe₆ octahedron, angles 82 to 95°]", "Se1, Se2 and Se6": "1 Mn at 2.49 to 2.52 Å and 3 Cr at 2.51 to 2.59 Å", "Se3": "3 Cr (2 at 2.48 and 1 at 2.49 Å)", "Se4 and Se5": "1 Ga at 2.42 to 2.47 Å and 3 Cr at 2.57 to 2.62 Å"}, "shortest_distances_of_other_pairs_Å": {"Cr–Cr": 3.54}, "lowest_mixture_of_other_formulas": [{"formula": "MnCr2Se4", "space_group": "Fd-3m", "share_of_atoms": 0.512, "formation_energy_eV_per_atom": -0.9, "structure_is_by_analogy": true}, {"formula": "Cr2Se3", "space_group": "R-3", "share_of_atoms": 0.244, "formation_energy_eV_per_atom": -0.834, "structure_is_from": "the Materials Project"}, {"formula": "GaCrSe3", "space_group": "Pnma", "share_of_atoms": 0.244, "formation_energy_eV_per_atom": -0.795, "structure_is_from": "the Materials Project"}], "energy_above_that_mixture_meV_per_atom": 1}, "notes_on_the_results": {"notes": ["Through its 4 Se, each Mn shares corners with 12 Cr. Through its 4 Se, Ga shares corners with 12 Cr. Through its 6 Se, Cr1 shares edges with 6 Cr, and corners with 1 Mn and 3 Ga. Through its 6 Se, Cr2 shares edges with 6 Cr, and corners with 3 Mn and 2 Ga. Through its 6 Se, Cr3 shares edges with 6 Cr, and corners with 5 Mn and 1 Ga.", "The formation energy is relative to antiferromagnetic δ-Mn (lower in r²SCAN than its usual form), α-Ga, antiferromagnetic bcc Cr and trigonal Se.", "The relaxed crystal is itself among the listed phases, one built by analogy with a form of Zn₃Ga₂Cr₁₂Se₂₄.", "The magnetic order is undecided, since the lowest states are too close to rank with confidence.", "The gap depends on the order: in r²SCAN and on the same k-points, another state, with opposed spins and no net moment, has a gap that is 0.25 eV wider.", "Whether the band gap is direct is left open, since the calculated cell is nearly 3 copies of a smaller one, whose bands it folds together.", "Without a U, the gap in r²SCAN of a compound with moments on an open d shell can be several times too narrow."]}, "run_times": {"relaxation_and_ground_state": ["The learned potential PET-OMat, first guess at the structure, which DFT may not use (41 atoms): 9 s on 4 vCPUs (AMD EPYC).", "r²SCAN single point (41 atoms, 9 k-points, spin-polarised): 96 s on 4 vCPUs (Intel Xeon).", "r²SCAN single point, 83 runs (spin-polarised): from 27 s to 3.7 min (both of those: 41 atoms, 25 k-points, light settings) on 16 vCPUs, summing to 95 min.", "r²SCAN relaxation, 2 runs (41 atoms, spin-polarised): 48 s (25 k-points, 6 steps) and 3.8 min (64 k-points, 5 steps) on 16 vCPUs.", "r²SCAN single point with band energies, 2 runs (41 atoms, 64 k-points, spin-polarised): 1.9 min (bands at 12 k-points) and 4.1 min (bands at 39 k-points) on 16 vCPUs (Intel Xeon).", "Together these used 28 vCPU-hours."]}}